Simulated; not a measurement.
{"formula": "Ba2YTaO6", "space_group": "I4/m", "property": "point defect", "of": {"defect": "Zr on Y's site"}, "method": {"name": "r²SCAN supercell at one k-point, searched from several starting structures in PBEsol, corrected for its size, and set against HSE06's band edges", "program": "VASP 6.6.1, with our DFT code for the band edges and the permittivity, and pydefect 0.10.1 for the correction"}, "notes": ["Charges from +1 to −1 were calculated, in a supercell of 60 atoms whose images lie 10.3 Å apart. There, at one mean-value k-point, away from Γ, VASP relaxed ten defect structures with PBEsol, and then, with r²SCAN, the best at each charge that the defect held. A relaxation stops, often at its first step in the second functional, once it is predicted to gain under 4 meV more in the first or 8 meV in the second, and that gain is counted. One that runs out of steps may have up to 50 meV left. The size correction (after Kumagai and Oba) uses a static permittivity of 34 to 36 by axis.", "Only the nearest neighbours are listed, so longer bonds may be left out. In such a compound of Ta, HSE06's gap may be too wide as well as too narrow, and the levels' depths err with it. The edges' error also passes into the formation energies of charged states, and of those with a shallow or localised carrier.", "The remaining notes are on the crystal's structure and ground state.", "In a wide-gap oxide of Ti, V, Nb, Ta, Mo or W, the gap in r²SCAN is typically 0 to 15% below the measured edge of absorption, by our tests."], "caution": "Some of these results are doubtful; see the notes after them.", "values": {"host_band_gap_eV": 5.06, "stable_charges": [1, 0], "further_charges_may_be_stable": true, "transition_levels": [{"charges": "+1/0", "above_valence_band_eV": 5.05, "below_conduction_band_eV": 0.01, "kind": "shallow donor"}], "formation_energy_with_fermi_level_at_valence_band_top_eV": {"+1": -4.3, "0": 0.76}, "formation_energy_with_fermi_level_in_mid_gap_eV": -1.77, "growth_for_these_energies": {"favours_the_defect": "most", "chemical_potentials_from_elements_at_0_K_eV": {"Zr": -2.07, "Y": -2.95}, "in_equilibrium_with": ["elemental Ta", "solid Ba₅Ta₄O₁₅ from the Materials Project", "solid BaZrO₃ from the Materials Project"]}}, "structure": {"cell": {"a": 5.965, "c": 8.48}, "sites": [["Ba", "4d", 0, 0.5, 0.25], ["Y", "2a", 0, 0, 0], ["Ta", "2b", 0, 0, 0.5], ["O", "4e", 0, 0, 0.2645], ["O", "8h", 0.2394, 0.29, 0]], "relaxed_in": "r²SCAN", "starting_structure": "a calculated one from the Materials Project"}, "ground_state": {"method": "r²SCAN", "program": "our DFT code", "energy_above_hull_meV_per_atom": 0, "magnetic_order": "none"}, "notes_on_the_results": {"notes": ["Aligned by the mean electrostatic potential, HSE06's valence-band top lies 0.73 eV below r²SCAN's, and its conduction-band bottom 0.28 eV above r²SCAN's, whose gap is 4.05 eV with the supercell's settings. These values leave out spin–orbit coupling, which narrows the ground state's gap by 0.07 eV. Unless it is said below, a deep level stays put while those edges move, so its depth changes by that edge's shift.", "The level (+1/0) is shallow: no deeper state of its electron was found by a search that began in PBEsol, and a hydrogen-like model with a calculated band mass of 0.74 free-electron masses binds it by under 0.01 eV.", "At a charge of +1, it has 6 O at 2.13 Å, where Y had 6 O at 2.24 Å.", "Where Zr has a partly filled d or f shell, its levels are less sure, since r²SCAN misplaces such a shell. At a charge of −1 the extra electrons spread widely from each of the search's usual starting structures that settled in PBEsol, whose conduction band lies too low. So three distorted starting structures were relaxed again at a k-point where that band lies 0.10 eV higher. None gave a settled structure with those electrons localised in the gap. A DX centre isn't ruled out.", "With the Fermi level at the valence-band top, the formation energy is 6.17 eV at a charge of −1. By these runs that charge is never stable, and in a larger cell the defect may not keep it.", "O₂ is taken as no richer than at 1000 K and 1 bar, and all else is at 0 K. With the Fermi level less than 4.30 eV above the valence-band top its energy is below zero, so it would form until it had pushed the Fermi level back."], "on_the_method": {"known_error": "Twenty donors' levels were 0.15 eV from measured ones on average, but the seven deeper than 0.1 eV were 0.4 off and the worst 1.4; formation energies were 0.5 eV off for Schottky and Frenkel pairs, nearly all in halides, and a like calculation of neutral oxygen vacancies was 0.8 eV off."}}, "run_times": {"this_property": ["Our DFT code, HSE06 single point with band energies (10 atoms, 4×4×4 k-mesh, bands at 2 k-points): 33 s on 16 vCPUs (Intel Xeon).", "Our DFT code, r²SCAN single point with band energies (10 atoms, 5×5×5 k-mesh, bands at 4 k-points): 14 s on 4 vCPUs (Intel Xeon).", "Our DFT code, r²SCAN DFPT Γ-point phonons, permittivity and Born charges with their ground state (10 atoms, 4×4×4 k-mesh, further k-points of its own for the field's response): 20 s on 16 vCPUs (AMD EPYC).", "pydefect, finite-size charge corrections, 13 runs: 2 to 3 s each on 4 vCPUs (AMD EPYC), summing to 33 s.", "Its runs, timed or not, include those on the perfect crystal, and any on an element, but not those behind its hull of competing phases."]}}